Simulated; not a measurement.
{"formula": "TiMnIrZn", "space_group": "F-43m", "property": "Bader charges", "method": {"name": "r²SCAN, with Bader's analysis of the density", "program": "our DFT code", "known_error": "In our tests on over 100 crystals, our DFT code's and VASP's mean charges of an element differed by 0.01 e in the median, and by about 0.3 e at most, in perchlorates, where our DFT code's match a calculation with all the electrons."}, "notes": ["A Bader charge is not an oxidation state: in a salt it's usually smaller, and in an alloy it also counts how the atoms share the space.", "Our own script averages the atoms' charges, and gives any maximum of the density on a bond between two like atoms of a non-metal or metalloid to those atoms.", "Electrons between the atoms, as in an electride, count as an atom's unless the density has a maximum there.", "The values leave out spin–orbit coupling.", "The remaining notes are on the crystal's structure and ground state.", "r²SCAN can give a metal moments that are too large, or that the real one lacks, and can choose the wrong order."], "structure": {"cell": {"a": 6.123}, "sites": [["Ti", "4a", 0, 0, 0], ["Mn", "4c", 0.25, 0.25, 0.25], ["Ir", "4d", 0.75, 0.75, 0.75], ["Zn", "4b", 0.5, 0.5, 0.5]], "relaxed_in": "r²SCAN", "starting_structure": "a calculated one from the Open Quantum Materials Database"}, "values": {"mean_charges_e": {"Ti": 1.37, "Mn": 0.42, "Ir": -1.88, "Zn": 0.08}, "mean_basin_volumes_Å3": {"Ti": 9.7, "Mn": 12.5, "Ir": 23.0, "Zn": 12.3}}, "ground_state": {"method": "r²SCAN", "program": "our DFT code", "energy_above_hull_meV_per_atom": 29, "magnetic_order": "ferromagnetic"}, "run_times": {"this_property": ["Our DFT code, r²SCAN single point with Bader charges (4 atoms, 15×15×15 k-mesh, spin-polarised): 68 s on 4 vCPUs (Intel Xeon)."]}}